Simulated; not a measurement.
{"formula": "Al4SiC4", "space_group": "P6_3mc", "property": "piezoelectric response", "method": {"name": "r²SCAN, from the Berry phases and stresses of strained cells, the Born charges and the vibrations at Γ, at 0 K", "program": "dft", "known_error": "In our tests of r²SCAN on three crystals like wurtzite, d₃₃ was 2 to 20% from the measured one, and a soft crystal's coefficients, or those whose electrons' and atoms' parts largely cancel, can be much further off."}, "notes": ["The coefficients are the independent ones of one domain, in Voigt's notation, with x along a and y in the plane of a and b. e is for a held strain, and d for a free crystal.", "The remaining notes are on the crystal's structure and ground state.", "The gap in r²SCAN is typically 20 to 30% too narrow, by our tests."], "caution": "Some of these results are doubtful; see the notes after them.", "values": {"largest_longitudinal_e_C_per_m2": 0.34, "largest_longitudinal_d_pC_per_N": 0.8, "largest_shear_d_pC_per_N": 0.6, "size_of_hydrostatic_d_pC_per_N": 0.9, "largest_longitudinal_g_mV_m_per_N": 5.8, "largest_thickness_coupling_k2_percent": 0.2, "largest_shear_thickness_coupling_k2_percent": 0.0, "largest_clamped_film_e31f_C_per_m2": 0.13, "largest_harvesting_figure_GPa": 0.1, "e_C_per_m2": {"e15": 0.02, "e31": -0.07, "e33": -0.34}, "d_pC_per_N": {"d15": 0.2, "d31": 0.0, "d33": -0.8}, "elastic_constants_GPa": {"C11": 382, "C12": 120, "C13": 53.7, "C33": 404, "C44": 121}}, "structure": {"cell": {"a": 3.276, "c": 21.687}, "sites": [["Al", "2a", 0, 0, 0], ["Al", "2b", "1/3", "2/3", 0.0849], ["Al", "2b", "1/3", "2/3", 0.3035], ["Al", "2b", "1/3", "2/3", 0.8956], ["Si", "2a", 0, 0, 0.1858], ["C", "2a", 0, 0, 0.1], ["C", "2a", 0, 0, 0.3488], ["C", "2b", "1/3", "2/3", 0.2132], ["C", "2b", "1/3", "2/3", 0.9836]], "relaxed_in": "r²SCAN", "starting_structure": "a measured one from the Crystallography Open Database"}, "ground_state": {"method": "r²SCAN", "program": "dft", "energy_above_hull_meV_per_atom": 51, "magnetic_order": "none"}, "notes_on_the_results": {"notes": ["The longitudinal e is largest in size along c, at −0.34 C/m². Of that, +0.11 comes from the electrons with the atoms held, and −0.45 from the atoms' shifts.", "A plate's most nearly longitudinal thickness vibration has a coupling k² of up to 0.2%, with the plate's normal along c. Along it, the static permittivity with the cell held is 16.2, and the stiffness against stretching is 404 GPa. A shear thickness vibration's k² is under 0.1% in any cut.", "In a film that its substrate holds in the plane, the transverse coefficient e₃₁,f, which is the charge on its faces for a stretch in the plane, is up to 0.13 C/m² in size, with the film's normal along any direction 57° from c. The harvesting figure e₃₁,f²/ε is up to 0.1 GPa, with the normal along any direction 58° from c, where the film's relative permittivity is 14.3.", "In size, the largest longitudinal d is 0.8 pC/N, along c. The largest voltage coefficient g of a plate with electrodes on its faces, which is d over the free crystal's permittivity, both along its normal, is 5.8 mV m/N, along c. The largest shear coefficient of any cut is 0.6 pC/N in size, with the field along any direction 34° from c, and the shear in a plane that contains the field. The hydrostatic coefficient, which is the polarisation that an equal pressure on all sides gives, is 0.9 pC/N in size. For a field along the polar axis, in whichever sense gives the larger result, the least of the three principal strain coefficients is 0.0 pC/N. That is no further from zero than its error of 0.8 pC/N, so its sign isn't settled.", "The remaining notes are on the crystal's structure and ground state.", "Learned potentials relaxed some other structures of this formula and put them higher, and DFT didn't calculate them, so one may still be lower."]}, "run_times": {"this_property": ["r²SCAN DFPT Γ-point phonons, permittivity and Born charges with their ground state (18 atoms, 128 k-points, 128-point k-mesh for the field's response in a reduced basis): 3.4 min on 16 vCPUs (AMD EPYC).", "r²SCAN single point with Berry-phase polarisation, 5 runs (18 atoms, 128 k-points): 10 to 18 s each on 4 vCPUs (AMD EPYC), summing to 65 s.", "Together these used 59 vCPU-minutes."]}}